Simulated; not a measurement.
{"formula": "Pt3Si", "space_group": "Pnma", "property": "core-level shift in X-ray photoemission", "of": {"line": "Si 2p", "reference": "silicon, in space group 227"}, "method": {"name": "r²SCAN without spin–orbit coupling, with a core electron lifted to the Fermi level on one atom in a supercell of 32 atoms, and the valence electrons relaxed (ΔSCF). Our own script subtracts the reference crystal's result", "program": "VASP 6.6.1, with our DFT code and pydefect 0.10.1 for a charged supercell's images", "known_error": "In our tests on 43 lines of metals it missed the measured shifts by 0.3 eV on average, and Pd's and Pt's in intermetallics were about 0.6 too high."}, "notes": ["The reference is counted from its valence band's top, so the shift is higher than it would be from its Fermi level, by up to its gap. The reference's hole is corrected for its periodic images, and that is subtracted with it.", "A positive shift is a higher binding energy than the reference's. The initial-state part is from the level's depth in the ground state, and the screening part is positive where the hole is screened less well than in the reference. Satellites, vibrations and surfaces are left out.", "The level's depth is from the crystal's own cell, and the screening part from two runs of the supercell with the same settings, with the hole and without. There the hole's atom is a species of its own, and the others may have softer PAW files.", "The reference was calculated at its measured structure."], "structure": {"cell": {"a": 5.655, "b": 7.574, "c": 5.541}, "sites": [["Pt", "4c", 0.0042, 0.25, 0.0795], ["Pt", "8d", 0.1806, 0.0482, 0.6866], ["Si", "4c", 0.4126, 0.25, -0.0022]], "relaxed_in": "r²SCAN", "starting_structure": "a calculated one from the Materials Project"}, "values": {"binding_energy_from_the_fermi_level_eV": 100.21, "binding_energy_shift_eV": 1.42, "initial_state_part_eV": 1.48, "screening_part_eV": -0.06, "counted_from": "the Fermi level", "reference_counted_from": "the valence band's top"}, "ground_state": {"method": "r²SCAN", "program": "our DFT code", "energy_above_hull_meV_per_atom": 72, "magnetic_order": "none"}, "run_times": {"this_property": ["Our DFT code, r²SCAN DFPT permittivity and Born charges with their ground state (2 atoms, 9×9×9 k-mesh, 10×10×10 k-mesh for the field's response in a reduced basis): 9 s on 4 vCPUs (Intel Xeon).", "pydefect, image-charge correction: 2 s on 4 vCPUs (AMD EPYC).", "Its runs, timed or not, include those on its reference."]}}